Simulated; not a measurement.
{"formula": "Na5ReO6", "space_group": "C2/m", "property": "electronic permittivity and Born charges", "method": {"name": "HSE06 perturbation theory, with the ions held, on the structure from r²SCAN", "program": "dft", "known_error": "In our tests of HSE06 on 19 crystals without moments, the electronic permittivity was typically 2% from the measured one, and at worst 35% too low."}, "notes": ["The indices and the reflectance, at normal incidence, hold well below the gap and above the vibrations, and the polarisability is by Clausius and Mossotti's relation. A single permittivity is a mean over directions, and the single index and the reflectance follow from the mean electronic permittivity. The principal indices are listed lowest first, and the birefringence is their spread.", "Tensors have x along a and y in the plane of a and b, and a Born tensor is that of the atom at its site's listed position, with a row for each direction of the field. An element's sites are numbered in the structure's order.", "The structure's stability wasn't tested in HSE06.", "The values leave out spin–orbit coupling.", "The remaining notes are on the crystal's structure and ground state.", "The gap in r²SCAN is typically 20 to 30% too narrow, by our tests."], "values": {"electronic_permittivity": 3.22, "refractive_index": 1.79, "principal_refractive_indices": [1.78, 1.8, 1.803], "birefringence": 0.023, "reflectance_below_the_gap": 0.081, "electronic_polarisability_Å3_per_formula_unit": 14.4, "electronic_permittivity_tensor": [[3.25, 0, -0.01], [0, 3.24, 0], [-0.01, 0, 3.17]], "born_charges_e": [{"site": "Na1", "mean": 1.13, "tensor": [[1.35, 0, 0.09], [0, 0.59, 0], [0.07, 0, 1.44]]}, {"site": "Na2", "mean": 1.16, "tensor": [[0.81, 0, -0.06], [0, 1.2, 0], [-0.03, 0, 1.47]]}, {"site": "Na3", "mean": 0.99, "tensor": [[1.23, 0, 0.03], [0, 1.22, 0], [-0.01, 0, 0.53]]}, {"site": "Re", "mean": 6.84, "tensor": [[6.97, 0, -0.01], [0, 7.0, 0], [0.02, 0, 6.55]]}, {"site": "O1", "mean": -2.01, "tensor": [[-2.89, 0, 1.12], [0, -1.19, 0], [1.03, 0, -1.96]]}, {"site": "O2", "mean": -2.06, "tensor": [[-1.66, 0.72, -0.56], [0.68, -2.51, 0.98], [-0.52, 0.89, -2.02]]}]}, "structure": {"cell": {"a": 5.639, "b": 9.668, "c": 5.564, "beta": 110.62}, "sites": [["Na", "2a", 0, 0, 0], ["Na", "4g", 0, 0.3271, 0], ["Na", "4h", 0, 0.1662, 0.5], ["Re", "2d", 0, 0.5, 0.5], ["O", "4i", 0.2968, 0, 0.7045], ["O", "8j", 0.2088, 0.3613, 0.7136]], "relaxed_in": "r²SCAN", "starting_structure": "a calculated one from the Materials Project"}, "ground_state": {"method": "r²SCAN", "program": "dft", "energy_above_hull_meV_per_atom": 0, "magnetic_order": "none"}, "run_times": {"this_property": ["HSE06 single point (12 atoms, 36 k-points): 12 s on 16 vCPUs (Intel Xeon).", "HSE06 DFPT permittivity and Born charges with their ground state (12 atoms, 36 k-points, further k-points of its own for the field's response): 2.3 min on 16 vCPUs (Intel Xeon).", "Together these used 41 vCPU-minutes."]}}